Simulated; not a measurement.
{"title": "HCl splitting its H–Cl bond, from starts over Hf and O, on aminated monoclinic HfO₂(001), with 3.8 bridging NH₂ and 3.8 bridging OH per nm²", "sort": "an etchant's dissociation", "process": "chemical etching, by neutral molecules or atoms in a vacuum, with no ions, light or solvent", "equation": "the surface + HCl(g) → Cl (on 1 Hf) + H (on 1 O)", "notation": "A star marks an atom that is bound to the rest of the solid, a dot a dangling bond, and (g) one molecule or atom in the gas.", "surface": "aminated monoclinic HfO₂(001), with 3.8 bridging NH₂ and 3.8 bridging OH per nm².", "molecules": ["HCl, hydrogen chloride"], "series": [{"series": "A molecule parts over two of the surface's atoms (the proton's relay: none; the surface: aminated monoclinic HfO₂(001), with 3.8 bridging NH₂ and 3.8 bridging OH per nm²; the atoms to which its halves are drawn: Hf and O)", "what_changes": "the etchant", "here": "HCl"}, {"series": "A molecule parts over two of the surface's atoms (the etchant: HCl; the proton's relay: none; the atoms to which its halves are drawn: a cation and O)", "what_changes": "the surface and its site", "here": "aminated monoclinic HfO₂(001), with 3.8 bridging NH₂ and 3.8 bridging OH per nm²; Hf and O"}], "method": {"slab": "The slab was cut from the bulk crystal, with 4 trilayers, of which the lowest is held. NH₃ was split on it, at places that were sought with the learned potential PET-MAD and ranked in r²SCAN+rVV10. Its back has the same ending, which is held too. For this record DFT relaxed all but the 40 held atoms of the slab's 128 (Hf₃₂N₈H₂₄O₆₄), in a periodic cell of 10.18 by 10.37 Å at 90° (1.06 nm²) that is 27.5 Å high.", "dft": "Plane-wave PAW DFT, with a cutoff of 540 eV (around which the plane waves fade out), the Γ point alone, Gaussian smearing of 0.01 eV and a dipole correction. Each gas is one molecule in a box, at the same cutoff. Structures were converged on r²SCAN+rVV10's own forces, to 0.03 eV/Å unless a doubt says otherwise, by our optimiser, in which a learned potential only chooses the next point. Each energy is then a single point with a search for lower electronic states, magnetic ones included. The values in HSE06-D3(BJ), rev-vdW-DF2, RPBE and ωB97M-V are such single points on r²SCAN+rVV10's structures, and not those methods' own minima or saddles. RPBE has no dispersion term, so can put a state that dispersion binds, as it does a large adsorbed molecule, far too high.", "search": "Paths were searched with the potential PET-MAD (PET-MAD-S 1.6, learned from r²SCAN without spin), with D3(BJ) added. From 4 choices of reacting atoms it relaxed 128 poses with the bonds half made, tried to climb from 6 of them to saddles, and drove the bonds from 16 other starts, and found 16 paths, repeats included. The choices were of these sorts: over two bonded atoms; over two atoms that aren't bonded. One of the lowest paths was then tried in DFT. A lower path, or another reaction altogether, may exist. Any barrier between the gas and the path's start wasn't searched for in DFT. Beside those counts, a second search from 25 new starts, with another learned potential, offered DFT no further path.", "zero_point_terms": "They are harmonic, from the vibrations of 13 atoms at and around the reacting bonds, with all the others held."}, "known_errors": ["This sort of step hasn't been checked against measurements. Where 17 saddles from the same search were set against experiments, mostly for small molecules on silicon and metals, r²SCAN+rVV10's energy from the gas was off by 0.38 eV on average (70% of their mean size), and too low in 16.", "In a random 44 steps with a whole barrier, a harder search from another seed moved that by a mean 0.04 eV (3%), and lowered no highest saddle by over 0.05 eV, but in two it found only a barrier 0.3 or 0.5 eV (5 or 48%) higher. Of eight with a partial or stray path, it lowered one by 1.05 eV (75% of those barriers' mean). Of 11 with no barrier, it gave a saddle in one. ", "Energies are electronic ones, extrapolated to no smearing, with no zero-point, thermal or entropy terms and no spin–orbit coupling. They hold for this slab and coverage, and the slab's size wasn't varied for this case."], "reacting_bonds": {"mechanism_searched": "The molecule's Cl is drawn towards Hf, but may end elsewhere. Its H is drawn towards O, but may end elsewhere.", "site_and_mechanism": "over two bonded atoms", "bonds_to_break": ["Cl129–H130"], "pairs_that_the_search_drew_together": ["Hf101–Cl129", "O114–H130"]}, "outcome": "No barrier was found along this path. DFT followed it downhill to the reacted state. It starts 0.25 eV below the reactants apart, with the gas's nearest atom 2.5 Å from one of the surface's.", "values": [{"quantity": "barrier from the path's start to its end", "definition": "No saddle was found, in r²SCAN+rVV10. The other methods didn't test that.", "eV": {"r²SCAN+rVV10": 0.0}}, {"quantity": "reaction energy", "definition": "The energy of the path's end less that of the reactants apart. It's negative where the step releases energy. The product is the minimum in which this path ends, and may not be the lowest.", "eV": {"r²SCAN+rVV10": -1.46, "HSE06-D3(BJ)": -1.51, "rev-vdW-DF2": -1.2, "RPBE": -0.55, "ωB97M-V": -1.5}, "agreement": "The slab's 4 methods with dispersion agree on the sign, and span 0.31 eV, or 21% of r²SCAN+rVV10's value. RPBE, without dispersion, has the same sign as r²SCAN+rVV10.", "zero_point_term_to_add_eV": {"r²SCAN+rVV10": 0.15}}], "notes": ["A separate search over sites and conformers found no product of this equation alone that lies more than 0.05 eV below this path's."], "states": {"about": "All of these are r²SCAN+rVV10's, unless a key names another method. An atom's number is its place in the cell, and a bonded neighbour is any atom within about 1.3 times the sum of the covalent radii, which at a saddle can be a mere contact. Energies count from the surface before the step, with any arriving gas far away. Stiff vibrations are the harmonic ones above 1300 cm⁻¹, of the atoms around the reacting bonds alone. A slab's gap and edges are those of the whole thin slab at its k-points, surface states and underside included, so they aren't the material's own. Where a molecule has no bound empty level, its LUMO is a state of its box. The dipole is the whole cell's, and is positive where its positive end is on top.", "in_order": [{"state": "the surface before the step", "is": "a minimum", "stiff_vibrations_per_cm": [1563, 3122, 3499, 3581], "bonded_neighbours_Å": {"Hf101": "O114 1.98, O89 2.05, O95 2.06, O107 2.14, O88 2.20, N117 2.20", "O114": "Hf101 1.98, Hf97 2.02"}, "bader_charges_e": {"Hf101": 2.66, "O114": -1.29}, "gap_eV": {"r²SCAN+rVV10": 4.27, "HSE06-D3(BJ)": 5.37}, "band_edges_from_the_vacuum_eV": {"r²SCAN+rVV10": {"highest_filled": -6.02, "lowest_empty": -1.75}, "HSE06-D3(BJ)": {"highest_filled": -6.7, "lowest_empty": -1.33}}, "dipole_e_Å": -0.01}, {"state": "the arriving gas", "is": "a molecule of HCl", "lengths_Å": {"Cl129–H130": 1.28}, "stiff_vibrations_per_cm": [2974], "bonded_neighbours_Å": {"Cl129": "H130 1.28", "H130": "Cl129 1.28"}, "bader_charges_e": {"Cl129": -0.29, "H130": 0.29}, "homo_lumo_gap_eV": {"r²SCAN+rVV10": 7.77, "HSE06-D3(BJ)": 8.29}}, {"state": "the path's start", "is": "no minimum, but the point from which DFT's free relaxation began, as the potential's search placed it", "energy_eV": -0.25, "lengths_Å": {"Cl129–H130": 1.29, "Hf101–Cl129": 4.39, "O114–H130": 2.52}}, {"state": "the path's end", "is": "a minimum", "energy_eV": -1.46, "lengths_Å": {"Cl129–H130": 2.26, "Hf101–Cl129": 2.62, "O114–H130": 0.97}, "stiff_vibrations_per_cm": [1572, 3271, 3490, 3559, 3607], "bonded_neighbours_Å": {"Hf101": "O95 2.06, O107 2.09, O89 2.10, O114 2.18, O88 2.24, N117 2.22, Cl129 2.62", "O114": "H130 0.97, Hf97 2.14, Hf101 2.18", "Cl129": "Hf101 2.62", "H130": "O114 0.97"}, "bader_charges_e": {"Hf101": 2.69, "O114": -1.31, "Cl129": -0.75, "H130": 0.61, "sum over the atoms from the gas": -0.13}, "gap_eV": {"r²SCAN+rVV10": 4.09, "HSE06-D3(BJ)": 5.14}, "dipole_e_Å": -0.3}]}, "structures": {"about": "Positions in Å of the reacting groups and the atoms that hold them, with the vacuum along +z. The minima and saddles are r²SCAN+rVV10's. The slab is periodic in its plane, so two bonded atoms may be printed a cell apart.", "the path's start": "O88 7.80 1.27 14.63; O89 8.28 -1.25 14.91; O95 10.06 1.81 15.76; Hf97 6.78 2.75 16.01; Hf101 8.85 0.20 16.24; O107 10.71 -0.74 16.69; O114 7.44 1.22 17.19; N117 8.09 -1.38 17.56; Cl129 8.99 0.75 20.59; H130 8.25 0.98 19.56", "the path's end": "O88 7.77 1.28 14.73; O89 8.32 -1.23 14.95; O95 10.04 1.83 15.71; Hf97 6.71 2.83 15.91; Hf101 8.91 0.23 16.35; O107 10.74 -0.75 16.52; O114 7.17 1.21 17.23; N117 8.02 -1.41 17.55; Cl129 9.65 1.07 18.72; H130 7.50 1.41 18.12"}, "run_times": ["search for the step's paths with the learned potential PET-MAD and D3(BJ) (130 atoms): 863 s on 16 vCPUs (Intel Xeon).", "starts for a second search with the learned potential PET-MAD and D3(BJ) (130 atoms): 218 s on 8 vCPUs (Intel Xeon).", "searches for saddles and their ends with a learned potential, and not DFT (130 atoms): 8 s on one shared H100.", "r²SCAN+rVV10 relaxation, with the learned potential PET-MAD choosing the steps, 3 runs (128 to 130 atoms): 47 to 119 s each on 16 vCPUs (AMD EPYC, Intel Xeon).", "r²SCAN+rVV10 single point, with a search for lower electronic states, 5 runs (128 to 130 atoms): 128 to 219 s each on 16 vCPUs (AMD EPYC, Intel Xeon).", "r²SCAN+rVV10 relaxation of a molecule in the DFT code, with the learned potential PET-MAD choosing the steps (2 atoms): 11 s on 8 vCPUs (AMD EPYC).", "r²SCAN+rVV10 single point of a molecule in the DFT code, with a search for lower electronic states (2 atoms): 15 s on 8 vCPUs (AMD EPYC).", "r²SCAN+rVV10 search for saddles and their ends in the DFT code, with the learned potential PET-MAD choosing the steps (130 atoms): 251 s on 16 vCPUs (AMD EPYC).", "search for the lowest product with the learned potential PET-MAD and D3(BJ) (130 atoms): 302 s on 16 vCPUs (Intel Xeon).", "rev-vdW-DF2 single point of a molecule in the DFT code, with a search for lower electronic states (2 atoms): 12 s on 8 vCPUs (AMD EPYC).", "RPBE single point of a molecule in the DFT code, with a search for lower electronic states (2 atoms): 6 s on 8 vCPUs (AMD EPYC).", "HSE06-D3(BJ) single point of a molecule in the DFT code, with a search for lower electronic states (2 atoms): 14 s on 8 vCPUs (AMD EPYC).", "ωB97M-V single point of a molecule in the DFT code, with a search for lower electronic states (2 atoms): 33 s on 8 vCPUs (AMD EPYC).", "rev-vdW-DF2 single point, with a search for lower electronic states, 2 runs (128 to 130 atoms): 61 to 86 s each on 16 vCPUs (AMD EPYC).", "RPBE single point, with a search for lower electronic states, 2 runs (128 to 130 atoms): 48 to 58 s each on 16 vCPUs (AMD EPYC).", "HSE06-D3(BJ) single point, with a search for lower electronic states (128 atoms): 27 s on one H100.", "ωB97M-V single point, with a search for lower electronic states (128 atoms): 44 s on one H100.", "HSE06-D3(BJ) single point, with a search for lower electronic states (130 atoms): 25 s on one H200.", "ωB97M-V single point, with a search for lower electronic states (130 atoms): 45 s on one H200.", "r²SCAN+rVV10 force constants by finite differences in the DFT code, 2 runs (128 to 130 atoms): 688 to 1,016 s each on 16 vCPUs (AMD EPYC).", "r²SCAN+rVV10 force constants by finite differences in the DFT code (2 atoms): 27 s on 8 vCPUs (AMD EPYC)."]}